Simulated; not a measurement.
{"formula": "C12H9Cl2NO4", "space_group": "P-1", "property": "orbital make-up of the electronic states", "method": {"name": "r²SCAN+rVV10, with Löwdin's projections of the states", "program": "our DFT code", "known_error": "In our tests on 61 crystals, our DFT code and VASP agreed within 0.05 eV on a centre and 1 point on a share nine times in ten, but another choice of orbitals often changes a share by 10 to 60% of itself, and typically moves a centre by 0.1 eV, or by 0.3 for an early metal's d and 0.7 for a metal's p."}, "notes": ["Our DFT code projects the states on free atoms' orbitals, made orthogonal by Löwdin's method, and our own script averages over energy, so counts and shares are approximate.", "A shell's centre is the mean energy of the middle 80% of its filled states, over all its element's atoms, and its marks are the means around their 10% and 90% points. Its count includes its share of the bonds, so a formally empty shell has one too.", "Energies are from the valence-band top, and states are counted down to −12 eV. A shell may have gaps between its marks, so its centre is a mean and needn't be a level. Weight in a distant band can pull a mark far out, and the centre too.", "The shares of the highest filled and the lowest empty state are means over any states that are degenerate with them. Those within 0.3 eV can differ, since a flatter band nearby can outweigh that state.", "The rest of the states lies in shells that aren't named, such as most elements' outer s, or in no orbital, as between the atoms."], "caution": "Some of these results are doubtful; see the notes after them.", "values": {"filled_shells": {"C 2p": {"electrons_per_atom": 2.5, "centre_eV": -5.72, "lower_mark_eV": -9.5, "upper_mark_eV": -1.8}, "H 1s": {"electrons_per_atom": 0.6, "centre_eV": -6.36, "lower_mark_eV": -10.2, "upper_mark_eV": -4.1}, "O 2p": {"electrons_per_atom": 4.6, "centre_eV": -4.34, "lower_mark_eV": -8.3, "upper_mark_eV": -1.2}, "N 2p": {"electrons_per_atom": 3.2, "centre_eV": -6.95, "lower_mark_eV": -11.2, "upper_mark_eV": -3.1}, "Cl 3p": {"electrons_per_atom": 5.1, "centre_eV": -3.61, "lower_mark_eV": -6.8, "upper_mark_eV": -1.6}}, "shares_within_0.3_eV_of_the_valence_band_top_percent": {"C 2p": 51, "O 2p": 26, "Cl 3p": 22, "the rest": 2}, "shares_within_0.3_eV_of_the_conduction_band_bottom_percent": {"C 2p": 53, "O 2p": 44, "the rest": 2}, "shares_of_the_highest_filled_state_percent": {"C 2p": 51, "Cl 3p": 25, "O 2p": 23, "the rest": 1}, "shares_of_the_lowest_empty_state_percent": {"C 2p": 53, "O 2p": 43, "Cl 3p": 1, "the rest": 3}}, "structure": {"cell": {"a": 7.173, "b": 9.086, "c": 9.658, "alpha": 101.72, "beta": 104.26, "gamma": 96.6}, "sites": [["C", "2i", 0.0094, 0.4852, 0.1863], ["C", "2i", 0.0323, 0.2948, 0.589], ["C", "2i", 0.1006, 0.739, 0.3348], ["C", "2i", 0.1208, 0.628, 0.2192], ["C", "2i", 0.147, 0.4387, 0.6283], ["C", "2i", 0.2451, 0.9554, 0.9617], ["C", "2i", 0.2731, 0.1006, 0.0643], ["C", "2i", 0.2845, 0.9534, 0.8102], ["C", "2i", 0.3021, 0.4805, 0.559], ["C", "2i", 0.3447, 0.2307, 0.032], ["C", "2i", 0.3465, 0.0932, 0.7813], ["C", "2i", 0.3839, 0.2322, 0.886], ["H", "2i", 0.018, 0.3892, 0.1028], ["H", "2i", 0.0479, 0.2106, 0.4979], ["H", "2i", 0.1899, 0.6574, 0.7589], ["H", "2i", 0.191, 0.8508, 0.3663], ["H", "2i", 0.2253, 0.6517, 0.1593], ["H", "2i", 0.2599, 0.4226, 0.4426], ["H", "2i", 0.3377, 0.6035, 0.5736], ["H", "2i", 0.4334, 0.4406, 0.6121], ["H", "2i", 0.44, 0.4438, 0.0846], ["O", "2i", 0.1959, 0.8329, 0.9877], ["O", "2i", 0.2599, 0.8261, 0.7244], ["O", "2i", 0.3847, 0.3638, 0.1265], ["O", "2i", 0.4477, 0.3597, 0.8704], ["N", "2i", 0.1188, 0.5441, 0.7379], ["Cl", "2i", 0.2289, 0.1058, 0.2326], ["Cl", "2i", 0.3946, 0.0942, 0.6146]], "relaxed_in": "r²SCAN+rVV10", "starting_structure": "a measured one from the Crystallography Open Database"}, "ground_state": {"method": "r²SCAN+rVV10", "program": "our DFT code", "energy_above_hull_meV_per_atom": 289, "magnetic_order": "none"}, "notes_on_the_results": {"notes": ["What a shell has below the lowest energy that is counted, as in the 2s bands of N, O and F, is left out, so its count can be short. That limit may run through a band here, so the marks and centres of H 1s and N 2p may depend on it.", "The remaining notes are on the crystal's structure and ground state.", "In our tests on crystals of molecules, so narrow a gap in r²SCAN+rVV10 was typically 25 to 40% narrower than HSE06's, which may itself be too narrow."]}, "run_times": {"this_property": ["Our DFT code, r²SCAN+rVV10 single point with density of states (56 atoms, 36 k-points, 336-point k-mesh for the density of states): 76 s on 16 vCPUs (AMD EPYC)."]}}